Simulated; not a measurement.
{"formula": "LiVO(PO4)", "space_group": "Pnma", "property": "magnetic ground state among collinear orders", "method": {"name": "r²SCAN+U (U = 1 eV on V)", "program": "dft", "known_error": "On oxides and halides with a U in our tests, it told rightly whether a magnet has a net moment or is an antiferromagnet in 158 of 184, missed measured ordered moments by 0.3 μB on average, and gave an order to 10 of 11 that really have none. Its competing phases and elements may have used one too. Put on one zero, their energies agreed within 0.13 meV per atom in nine of ten, but about one magnetic run in fifty ended in another state."}, "notes": ["The moments are spins alone, and a site's is that within a sphere whose radius is about 0.4 of its atom's shortest bond.", "A label such as O3 counts that element's sites, in the structure's order.", "A U can give moments to a compound with one d electron that really has none, as it does the metal SrVO₃, and VO₂, whose ions really pair."], "caution": "Some of these results are doubtful; see the notes after them.", "values": {"magnetic_order": "antiferromagnetic", "kind_of_order_is_decided_in_this_method": true, "net_moment_μB_per_formula_unit": 0.0, "site_moments_μB": {"V": [0.73, -0.73], "O3": [0.09, -0.09]}, "list_of_orders": [{"order": "the ground state's order (spins opposed in none of the V–V pairs at 3.71 Å, all at 4.93 Å and none at 7.21 Å)", "energy_meV_per_magnetic_atom": -2.3}, {"order": "spins opposed in half of the V–V pairs at 3.71 Å, half at 4.93 Å and all at 7.21 Å", "energy_meV_per_magnetic_atom": -2.2}, {"order": "spins opposed in all of the V–V pairs at 3.71 Å, none at 4.93 Å and none at 7.21 Å", "energy_meV_per_magnetic_atom": -2.1}, {"order": "spins opposed in none of the V–V pairs at 3.71 Å, half at 4.93 Å and none at 7.21 Å", "energy_meV_per_magnetic_atom": -1.4}, {"order": "parallel spins", "energy_meV_per_magnetic_atom": 0}]}, "structure": {"cell": {"a": 7.374, "b": 6.297, "c": 7.215}, "sites": [["Li", "4a", 0, 0, 0], ["V", "4c", 0.1716, 0.25, 0.2792], ["P", "4c", 0.3744, 0.25, 0.8742], ["O", "4c", 0.0467, 0.25, 0.5097], ["O", "4c", 0.2035, 0.25, -0.0012], ["O", "4c", 0.3864, 0.25, 0.3413], ["O", "8d", 0.1286, 0.5555, 0.245]], "relaxed_in": "r²SCAN+U (U = 1 eV on V)", "starting_structure": "a calculated one from the Materials Project"}, "ground_state": {"method": "r²SCAN+U", "program": "dft", "energy_above_hull_meV_per_atom": 0}, "notes_on_the_results": {"notes": ["By their coarse meshes of k-points, the list's energies can be several meV off.", "Spins are parallel out to 3.71 Å, and opposed in all of the V–V pairs at 4.93 Å and in all at 5.14 Å. The spins form alternating (001) layers, 3.6 Å apart.", "This is the lowest state found from 14 collinear starts. The list's distances and energies, per V, are from rougher runs with fewer k-points, on the structure relaxed from parallel spins. With the full k-points, and relaxed only where that promised a gain, this state lies 2.3 meV per V below parallel spins. Relaxing this order promised next to no gain, so its structure is the one to which the parallel start relaxed. The list leaves out further states, from −1.4 up.", "The electrons with a U may settle in several states, and this is the lowest that a search found in this cell."]}}